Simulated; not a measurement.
{"formula": "Cs4Mg3H10", "space_group": "Cmce", "property": "point defect", "of": {"defect": "H vacancy", "site": ["H", "8f", 0, 0.2553, 0.3535]}, "method": {"name": "DD-RSH-CAM supercell at one k-point, with the atoms held where r²SCAN left them after a search in PBEsol, and corrected for its size", "program": "VASP 6.6.1, with our DFT code for the band gap and the permittivities, and pydefect 0.10.1 for the correction", "known_error": "Seven anion vacancies' levels were 0.2 eV from measured ones on average."}, "notes": ["The remaining notes are on the crystal's structure and ground state.", "The measured crystal that matches it was made under high pressure, and may be only metastable at normal pressure.", "The gap in r²SCAN is typically 20 to 30% too narrow, by our tests."], "structure": {"cell": {"a": 6.236, "b": 14.729, "c": 13.708}, "sites": [["Cs", "8f", 0, 0.0464, 0.3609], ["Cs", "8f", 0, 0.2459, 0.1056], ["Mg", "4a", 0, 0, 0], ["Mg", "8f", 0, 0.1168, 0.8441], ["H", "8e", 0.25, 0.3918, 0.25], ["H", "8f", 0, 0.0235, 0.1416], ["H", "8f", 0, 0.2553, 0.3535], ["H", "16g", 0.2056, 0.0945, 0.9603]], "relaxed_in": "r²SCAN", "starting_structure": "a measured one, of the deuterated compound, from the Crystallography Open Database"}, "values": {"host_band_gap_eV": 5.65, "stable_charges": [1, 0, -1], "transition_levels": [{"charges": "+1/0", "above_valence_band_eV": 3.6, "below_conduction_band_eV": 2.05}, {"charges": "0/-1", "above_valence_band_eV": 4.76, "below_conduction_band_eV": 0.89}]}, "ground_state": {"method": "r²SCAN", "program": "our DFT code", "energy_above_hull_meV_per_atom": 0, "magnetic_order": "none"}, "notes_on_the_results": {"notes": ["Charges from +1 to −1 were calculated, in a supercell of 102 atoms whose images lie 11.9 Å apart. There, at one mean-value k-point, away from Γ, VASP relaxed seven defect structures with PBEsol, and then, with r²SCAN, the best at each charge that the defect held. A relaxation stops, often at its first step in the second functional, once it is predicted to gain under 4 meV more in the first or 8 meV in the second, and that gain is counted. One that runs out of steps may have up to 50 meV left. The size correction (after Kumagai and Oba) uses a static permittivity of 7.1 to 9.8 by axis. Of three sites it is on the one that is lowest at a charge of +1, by 0.08 and 0.11 eV in PBEsol. Its other charges were started only there, and on another site its levels may differ. Of the four sites that H has, only three were calculated.", "VASP then ran DD-RSH-CAM on three of the defect's structures and on the perfect cell, with the atoms held. Those are the states that were stable in r²SCAN or might become so, and the hybrid hasn't tested any other charge. The valence-band top is the perfect cell's highest level, moved by r²SCAN's step from its k-point to the true top, and the gap of 5.6 eV is DD-RSH-CAM's by our DFT code. DD-RSH-CAM's share of exact exchange falls from 100% at short range to 31% at long range, which is the inverse of the crystal's electronic permittivity, and is half way between at 0.4 Å.", "As the Fermi level rises through the gap, the defect's charge goes from +1 to 0, then −1. (+1/0) lies 3.60 eV above the valence-band top and 2.05 eV below the conduction-band bottom. (0/−1) lies 4.76 eV above the valence-band top and 0.89 eV below the conduction-band bottom.", "Counting from the valence-band top, the study from r²SCAN's energies, in HSE06's gap of 4.3 eV, has (+1/0) at 2.73 eV; (0/−1) at 3.92 eV. That puts (+1/0) 1.54 eV and (0/−1) 0.35 eV below HSE06's conduction-band bottom.", "At a charge of +1, its nearest Mg (at first 1.89 Å away) moves about 0.35 Å outwards. At a charge of 0, with one unpaired electron and 34% of the atoms' spin on one Mg, its nearest Mg (at first 1.89 Å away) moves about 0.05 Å outwards. At a charge of −1, its nearest Mg (at first 1.89 Å away) moves about 0.3 Å inwards."]}, "run_times": {"this_property": ["Our DFT code, r²SCAN DFPT permittivity and Born charges with their ground state (34 atoms, 16 k-points, further k-points of its own for the field's response): 20 s on 16 vCPUs (AMD EPYC).", "Our DFT code, RPA@r²SCAN dielectric matrix at one q-point with its ground state (34 atoms, 3 k-points, 2,626 empty bands, 100 eV screening cutoff): 5.8 min on 16 vCPUs (Intel Xeon).", "Our DFT code, DD-RSH-CAM single point (34 atoms, 12 k-points): 1.8 min on 16 vCPUs (AMD EPYC).", "Our DFT code, DD-RSH-CAM's screened stand-in single point with band energies (34 atoms, 12 k-points, bands at 2 k-points): 4.5 min on 16 vCPUs (Intel Xeon).", "Our DFT code, r²SCAN single point (34 atoms, 16 k-points): 19 s on 4 vCPUs (Intel Xeon).", "Our DFT code, HSE06 single point with band energies (34 atoms, 12 k-points, bands at 2 k-points): 2.5 min on 16 vCPUs (AMD EPYC).", "Our DFT code, r²SCAN single point with band energies (34 atoms, 40 k-points, bands at 4 k-points): 7 s on 16 vCPUs (AMD EPYC).", "Our DFT code, r²SCAN DFPT Γ-point phonons, permittivity and Born charges with their ground state (34 atoms, 16 k-points, further k-points of its own for the field's response): 74 s on 16 vCPUs (AMD EPYC).", "pydefect, finite-size charge corrections, 8 runs: 2 to 3 s each on 4 vCPUs, summing to 18 s.", "Its runs, timed or not, include those on the perfect crystal, and the semilocal search for the defect's structures."]}}